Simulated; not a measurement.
{"formula": "CeCrZrO6", "space_group": "P4_2nm", "property": "band gap", "method": {"name": "HSE06, without phonons or spin–orbit coupling", "program": "dft", "known_error": "In our tests on 44 magnetic insulators of 3d metals, HSE06 missed the measured gap, mostly an edge of absorption, by 0.7 eV on average, and was usually too wide."}, "notes": ["The remaining notes are on the crystal's structure and ground state.", "r²SCAN+U can choose the wrong magnetic order, or give one to a crystal that really has none."], "values": {"band_gap_eV": 1.97, "gap_type": "direct", "valence_top_at": "Γ", "conduction_bottom_at": "Γ", "least_direct_gap_eV": 1.97, "sizes_of_the_largest_moments_within_atomic_spheres_μB": {"Cr": 1.74}}, "structure": {"cell": {"a": 4.8, "c": 9.802}, "sites": [["Ce", "2a", 0, 0, 0], ["Cr", "2a", 0, 0, 0.3284], ["Zr", "2a", 0, 0, 0.6616], ["O", "4c", 0.1794, 0.1794, 0.4862], ["O", "4c", 0.1962, 0.1962, 0.1839], ["O", "4c", 0.2203, 0.2203, 0.8183]], "relaxed_in": "r²SCAN+U (U = 1 eV on Ce and 1 eV on Cr)", "starting_structure": "a calculated one from the Alexandria database"}, "ground_state": {"method": "r²SCAN+U", "program": "dft", "energy_above_hull_meV_per_atom": 199, "band_gap_eV": 0.67, "magnetic_order": "ferromagnetic"}, "notes_on_the_results": {"notes": ["Both edges belong to the majority spin."]}, "run_times": {"this_property": ["HSE06 single point with band energies (18 atoms, 75 k-points, bands at 8 k-points, spin-polarised): 9.0 min on 16 vCPUs (Intel Xeon)."]}}